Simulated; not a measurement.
{"formula": "Na4ZrMo4O16", "space_group": "I4_1/a", "property": "orbital make-up of the electronic states", "method": {"name": "r²SCAN, with Löwdin's projections of the states", "program": "our DFT code", "known_error": "In our tests on 61 crystals, our DFT code and VASP agreed within 0.05 eV on a centre and 1 point on a share nine times in ten, but another choice of orbitals often changes a share by 10 to 60% of itself, and typically moves a centre by 0.1 eV, or by 0.3 for an early metal's d and 0.7 for a metal's p."}, "notes": ["Our DFT code projects the states on free atoms' orbitals, made orthogonal by Löwdin's method, and our own script averages over energy, so counts and shares are approximate.", "A shell's centre is the mean energy of the middle 80% of its filled states, over all its element's atoms, and its marks are the means around their 10% and 90% points. Its count includes its share of the bonds, so a formally empty shell has one too.", "What a shell has below the lowest energy that is counted, as in the 2s bands of N, O and F, is left out, so its count can be short.", "Energies are from the valence-band top, and states are counted down to −12 eV. A shell may have gaps between its marks, so its centre is a mean and needn't be a level. Weight in a distant band can pull a mark far out, and the centre too.", "The shares of the highest filled and the lowest empty state are means over any states that are degenerate with them. Those within 0.3 eV can differ, since a flatter band nearby can outweigh that state.", "The rest of the states lies in shells that aren't named, such as most elements' outer s, or in no orbital, as between the atoms. Most metals' empty p shells aren't projected on, so their neighbours' counts and shares take in part of that weight.", "The remaining notes are on the crystal's structure and ground state.", "In a wide-gap oxide of Ti, V, Nb, Ta, Mo or W, the gap in r²SCAN is typically 0 to 15% below the measured edge of absorption, by our tests."], "values": {"filled_shells": {"Zr 4d": {"electrons_per_atom": 1.6, "centre_eV": -3.29, "lower_mark_eV": -4.7, "upper_mark_eV": -1.2}, "Mo 4d": {"electrons_per_atom": 3.4, "centre_eV": -3.67, "lower_mark_eV": -4.5, "upper_mark_eV": -2.5}, "O 2p": {"electrons_per_atom": 4.8, "centre_eV": -1.96, "lower_mark_eV": -4.2, "upper_mark_eV": -0.4}}, "shares_within_0.3_eV_of_the_valence_band_top_percent": {"O 2p": 97, "Mo 4d": 1, "the rest": 2}, "shares_within_0.3_eV_of_the_conduction_band_bottom_percent": {"Mo 4d": 51, "O 2p": 28, "Zr 4d": 15, "the rest": 6}, "shares_of_the_highest_filled_state_percent": {"O 2p": 98, "Mo 4d": 1, "the rest": 2}, "shares_of_the_lowest_empty_state_percent": {"Mo 4d": 55, "O 2p": 27, "Zr 4d": 7, "the rest": 11}}, "structure": {"origin_choice": 2, "cell": {"a": 11.076, "c": 11.565}, "sites": [["Na", "16f", 0.1132, 0.0256, 0.347], ["Zr", "4a", 0, 0.25, 0.125], ["Mo", "16f", 0.0861, 0.0698, 0.876], ["O", "16f", 0.0442, 0.3997, 0.799], ["O", "16f", 0.0575, 0.3617, 0.2743], ["O", "16f", 0.0793, 0.4198, 0.0576], ["O", "16f", 0.1751, 0.4569, 0.4699]], "relaxed_in": "r²SCAN", "starting_structure": "a measured one from the Crystallography Open Database"}, "ground_state": {"method": "r²SCAN", "program": "our DFT code", "energy_above_hull_meV_per_atom": 0, "magnetic_order": "none"}, "run_times": {"this_property": ["Our DFT code, r²SCAN single point with density of states (50 atoms, 4×4×4 k-mesh, 7×7×7 k-mesh for the density of states): 2.0 min on 16 vCPUs (AMD EPYC)."]}}